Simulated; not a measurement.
{"formula": "BaSr3Au", "space_group": "Pm-3m", "property": "optical response and colour of a metal", "method": {"name": "r²SCAN", "program": "dft", "known_error": "In our tests on 21 metals, its reflectance near 633 nm missed the measured one by 4 percentage points in the median, but by 19 to 28 in copper, TiN and AuAl₂, and in an earlier test by 38 in VN."}, "notes": ["The spectrum is that of independent particles, without local fields or spin–orbit coupling. The free electrons' damping isn't calculated, but taken as 0.1 eV. The transitions between bands are smeared by 0.1 eV, and their lifetimes, which would smooth peaks and dips, are left out.", "A reflectance is a flat surface's at normal incidence, and the colour is that of its mirror reflection in daylight. They and ε are means over polarisations. The film is free-standing and has that mean ε, and the sunlight is AM1.5G. The sphere is far smaller than the wavelength, and a value for a range is a mean over photon energy. The dip is the lowest clear local minimum from 390 to 750 nm, and its place is only rough.", "r²SCAN puts the filled d bands of Au too high, so any transitions from them begin too low, in a true metal by some tenths of an eV.", "The lowest plasmon is taken as the first energy at which ε₁ rises through zero with an ε₂ under 2, or under 5 if that zero is sharp. The strongest peak of energy loss can lie far higher."], "structure": {"cell": {"a": 6.254}, "sites": [["Ba", "1a", 0, 0, 0], ["Sr", "3c", 0, 0.5, 0.5], ["Au", "1b", 0.5, 0.5, 0.5]], "relaxed_in": "r²SCAN", "starting_structure": "a calculated one from the Alexandria database"}, "values": {"unscreened_plasma_energy_of_free_electrons_eV": 2.38, "lowest_plasmon_eV": 4.17, "interband_onset_eV": null, "width_of_clear_window_above_plasmon_eV": 0.15, "reflectance_percent": {"450 nm": 47, "550 nm": 61, "633 nm": 58, "650 nm": 58}, "permittivity_at_633_nm": {"ε1": -5.8, "ε2": 8.9}, "dip_in_reflectance": {"wavelength_nm": 440, "reflectance_percent": 47}, "interband_ε2": {"0.5 eV": 47, "0.75 eV": 40, "1 eV": 26, "1.25 eV": 14, "1.5 eV": 14, "2 eV": 8.6, "3 eV": 4.4, "5 eV": 1.9}, "plasmonic_quality_−ε1/ε2_at_633_nm": 0.65, "colour_CIELAB": {"L*": 82, "a*": -5, "b*": 10, "C*": 12}, "sunlight_absorbed_by_an_opaque_piece_percent": 39, "daylight_through_a_10_nm_film_percent": 50, "absorption_of_a_small_sphere_in_water_um2_per_um3": {"400 to 700 nm": 48, "700 to 1350 nm": 8.8}, "mean_interband_ε2_from_800_to_2500_nm": 27}, "ground_state": {"method": "r²SCAN", "program": "dft", "energy_above_hull_meV_per_atom": 8, "magnetic_order": "none"}, "notes_on_the_results": {"notes": ["With the transitions between bands, the lowest plasmon lies at 4.17 eV, where the mean ε₁ rises through zero and ε₂, with the free electrons' part, is 0.75.", "Up to 8 eV, the mean ε₂ of the transitions between bands has a local peak of 2.9 at 5.3 eV. It is already over 1 at 0.3 eV, the lowest energy that is looked at, so no onset is given. But it falls under 1 higher up. Counting only energies below 5 eV, it stays there longest from 3.71 eV, and that stretch ends at 4.32 eV. It stays under 1 from the plasmon up to 4.32 eV, which is a clear window of 0.15 eV.", "Between 0.5 and 5 eV, a small sphere of it in water absorbs with its most prominent peak at 3.47 eV, where its cross-section for each volume is 176 μm² per μm³ and ε is −2.7 + 1.7i. The sphere's plasmon needs ε₁ near −3.5 and a small ε₂."]}, "run_times": {"this_property": ["r²SCAN single point with independent-particle optics (5 atoms, 256 k-points, 114 bands, k·p interpolation between the k-points): 35 s on 4 vCPUs (AMD EPYC)."]}}